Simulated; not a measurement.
{"formula": "MgNi2H3", "space_group": "Cmce", "property": "relaxed structure and formation energy", "method": {"name": "r²SCAN", "program": "dft", "known_error": "On compounds other than oxides and halides in our tests, it missed measured formation enthalpies by 0.06 eV per atom and volumes by 1.6% on average. Its competing phases and elements may have used any of our builds. Put on one zero, their energies agreed within 0.13 meV per atom in nine of ten, but about one magnetic run in fifty ended in another state."}, "notes": ["A learned potential took the relaxation's first steps, and DFT finished it. No distortion of lower symmetry was looked for, except any that an order of spins or orbitals brings, so the crystal may be unstable against one.", "The hull is built from a list of measured and predicted phases of these elements, in the same method. Most of those were relaxed by a learned potential and then loosely by DFT, which in a few left the potential's cell as it was.", "In our tests the cohesive energies of 22 transition metals missed by 0.4 eV per atom on average, and a compound carries its elements' errors in proportion.", "The states at the Fermi level are averaged over about 0.1 eV.", "The formation energy leaves out zero-point energy, which matters with so much hydrogen.", "A label such as H1 counts that element's sites, in the structure's order.", "The formation energy is relative to hcp Mg, ferromagnetic fcc Ni and H₂ molecules.", "Our list of phases has no other structure of this formula, so none was compared."], "values": {"formation_energy_eV_per_atom": -0.201, "energy_above_hull_meV_per_atom": 0, "cohesive_energy_eV_per_atom": 3.2, "band_gap_eV": 0.0, "states_at_fermi_level_per_eV_per_atom": 0.19, "unenhanced_sommerfeld_coefficient_mJ_per_K2_per_mol_of_atoms": 0.44, "density_g_per_cm3": 5.3, "volume_Å3_per_atom": 7.56, "magnetic_order": "none", "dimensions_of_bonding": 3, "is_polar": false, "nearest_neighbours_Å": {"Ni–H": 1.64, "Mg–H": 2.23}, "neighbours": {"Mg": "8 H (2 at 2.23, 2 at 2.32 and 4 at 2.46 Å)", "Ni": "5 H (1 at 1.64, 2 at 1.71 and 2 at 1.81 Å) and 4 Ni (2 at 2.55 and 2 at 2.59 Å) [distorted NiH₅ square pyramid]", "H1": "2 Ni at 1.64 Å (180° apart) and 4 Mg (2 at 2.23 and 2 at 2.32 Å)", "H2": "4 Ni (2 at 1.71 and 2 at 1.81 Å) and 2 Mg at 2.46 Å"}, "shortest_distances_of_other_pairs_Å": {"Mg–Ni": 2.64, "Mg–Mg": 3.22}, "lowest_mixture_of_other_formulas": [{"formula": "Mg2NiH4", "space_group": "C2/c", "share_of_atoms": 0.438, "formation_energy_eV_per_atom": -0.297, "structure_is_from": "the Materials Project"}, {"formula": "MgNi2H6", "space_group": "Fm-3m", "share_of_atoms": 0.375, "formation_energy_eV_per_atom": -0.139, "structure_is_from": "our own calculations"}, {"formula": "Ni", "share_of_atoms": 0.188}], "energy_above_that_mixture_meV_per_atom": -18}, "structure": {"cell": {"a": 4.461, "b": 8.764, "c": 4.643}, "sites": [["Mg", "4a", 0, 0, 0], ["Ni", "8f", 0, 0.1847, 0.4483], ["H", "4b", 0.5, 0, 0], ["H", "8e", 0.25, 0.2878, 0.25]], "relaxed_in": "r²SCAN", "before_relaxation": {"source": "a calculated one from the Open Quantum Materials Database", "space_group": "Cmce", "cell": {"a": 4.491, "b": 8.799, "c": 4.651}, "sites": [["Mg", "4a", 0, 0, 0], ["Ni", "8f", 0, 0.1843, 0.4507], ["H", "4b", 0.5, 0, 0], ["H", "8e", 0.25, 0.2887, 0.25]]}}, "notes_on_the_results": {"notes": ["Through its 8 H, Mg shares faces with 4 Mg and 2 Ni, edges with 6 Ni, and corners with 4 Mg and 6 Ni. Through its 5 H, Ni shares a face with 1 Mg, edges with 3 Mg and 4 Ni, and corners with 3 Mg and 5 Ni (Ni–H–Ni 116 to 180°).", "No lower state came from starting with parallel or opposed spins.", "Its electrons could fill whole bands, but these overlap the next by at least 1.91 eV."]}, "run_times": {"relaxation_and_ground_state": ["r²SCAN single point, 6 runs (12 atoms): from 9 s (360 k-points, light settings) to 21 s (360 k-points, spin-polarised, light settings) on 4 vCPUs (AMD EPYC), summing to 84 s.", "r²SCAN single point, 4 runs: from 6 s (24 atoms, 180 k-points, spin-polarised, light settings) to 8 s (12 atoms, 1,152 k-points) on 16 vCPUs (AMD EPYC), summing to 28 s.", "r²SCAN relaxation (12 atoms, 448 k-points, 7 steps): 7 s on 16 vCPUs (AMD EPYC).", "r²SCAN single point with band energies (12 atoms, 560 k-points, bands at 394 k-points): 11 s on 16 vCPUs (AMD EPYC).", "Together these used 18 vCPU-minutes."]}}